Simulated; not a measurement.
{"formula": "TbMo6Se8", "space_group": "R-3", "property": "plasma frequency and Fermi velocity", "method": {"name": "r²SCAN", "program": "Our DFT code and BoltzTraP2 26.3.1", "known_error": "In our tests on 28 metals, its plasma frequencies missed the measured ones by 13% in the median and were mostly too high, most of all in the magnets Fe and FeSn, at 1.7 and 2.6 times the measured."}, "notes": ["BoltzTraP2 interpolated the bands from 342 irreducible k-points. The sums over the Fermi surface are at 300 K, without spin–orbit coupling. The plasma frequency is Drude's, unscreened. All electrons are taken to have one mean free path λ, which isn't calculated. Correlations that make electrons heavier are left out.", "The remaining notes are on the crystal's structure and ground state.", "Tb is calculated as trivalent, with its 4f electrons held in the core, so their moment and levels are left out. Its PAW file is pslibrary's, regenerated with an added f projector that was set by agreement with VASP."], "values": {"plasma_frequency_eV": 1.24, "rms_fermi_velocity_1e5_m_per_s": 1.51, "resistivity_times_mean_free_path_1e-16_ohm_m2": 51.7, "lowest_plasma_frequency_eV": 0.86, "highest_plasma_frequency_eV": 1.77, "resistivity_times_mean_free_path_along_best_axis_1e-16_ohm_m2": 25.8, "resistivity_times_mean_free_path_along_worst_axis_1e-16_ohm_m2": 104}, "structure": {"cell": {"a": 9.507, "c": 11.843}, "sites": [["Tb", "3a", 0, 0, 0], ["Mo", "18f", 0.0172, 0.1693, 0.4065], ["Se", "6c", 0, 0, 0.2375], ["Se", "18f", 0.0053, 0.627, 0.7487]], "relaxed_in": "r²SCAN", "starting_structure": "a calculated one from the Materials Project"}, "ground_state": {"method": "r²SCAN", "program": "our DFT code", "energy_above_hull_meV_per_atom": 10, "magnetic_order_without_4f_moments": "none"}, "notes_on_the_results": {"notes": ["The plasma frequency is 0.86 eV in the ab plane and 1.77 along c, with a root mean square of 1.24. On their own k-mesh, these sums have 0.53 states per eV and atom at the Fermi level.", "The resistivity times λ is 104 × 10⁻¹⁶ Ω m² in the ab plane and 25.8 along c, with a harmonic mean of 51.7.", "The remaining notes are on the crystal's structure and ground state.", "The ground state's Fermi level lies about 0.2 eV below a gap of about 0.9 eV, with 1 hole between them for every 15 atoms."]}, "run_times": {"this_property": ["Our DFT code, r²SCAN single point with band energies, 5 runs (15 atoms, 128 k-points): from 17 s (bands at 46 k-points) to 34 s (bands at 320 k-points) on 16 vCPUs, summing to 2.5 min.", "BoltzTraP2, band interpolation and Boltzmann transport, 3 runs (15 atoms): from 2 s (2 bands, 46 irreducible k-points) to 2 s (3 bands, 342 irreducible k-points) on 4 vCPUs (Intel Xeon), summing to 6 s.", "Together these used 40 vCPU-minutes."]}}